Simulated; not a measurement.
{"material": "amorphous Be₂P₂O₇ on 4H-SiC", "family": "amorphous insulators on GaN and silicon carbide", "design": {"channel": "4H-SiC", "host": "P", "guest": "Be", "share": 0.5, "nitrogen": 0}, "what": "one periodic stack of amorphous Be₂P₂O₇ and 4H-SiC(0001), with two interfaces", "formula": "Be20C120H24O82P20Si120", "method": "Quenched from the melt with the learned potential PET-MAD, and partly relaxed in r²SCAN with the channel's inner planes held. The barriers use this stack's line-up, HSE06 edges for the channel, and dielectric-dependent PBE0 edges for the vibrating glass. The channel is two mirrored halves, whose backs are capped with hydrogen and face each other across a gap.", "check_against_measurements": {"summary": "Barriers for holes were compared with 18 photoemission values from three groups, mostly of simple oxides on GaN. A change of insulator within one group's values was 0.63 eV off, against 1.03 eV for predicting no change, but among the metal oxides alone it was hardly better than predicting no change. Barriers for electrons failed the same check (1.6 eV off, no better than no change), and oxynitrides, the interface's own dipole and the other properties are unchecked.", "properties": {"barrier for holes": {"bar": "missed, with an error in a change of 0.63 eV, where 0.5 was allowed and predicting no change gives 1.03", "least_change_taken_as_resolved": "0.65 eV"}}, "failed": {"barrier for electrons": "an error in a change of 1.63 eV, against a bar of 0.50 and 1.60 for predicting no change"}}, "known_limit": "Against 12 measured cases on GaN and SiC, ten of this method's conduction edges were within about 0.8 eV, as often high as low. MgO's was about 3 eV too low, and that of an oxide of Al and Ti 1.5 eV too high. So a change in the barrier for electrons between insulators was no better than predicting none.", "caveats": ["By our own rule, a cell is partly crystallised if its cations' strongest Bragg peak is over half a perfect crystal's. Glassy ones have 0.15 to 0.4 of it, and some lie between.", "The hybrid's gaps of these glasses can miss those of real films by about 2 eV either way. Silica's is 9.9 eV against a measured 8.9 (Afanas'ev and Stesmans, 2000), and MgO's barriers on GaN are 2.3 eV for holes and 0.1 for electrons, against a measured 1.2 and 2.8 (Supardan and colleagues, 2019)."], "quench_ps": 14.1, "partly_crystallised": false, "strongest_bragg_peak_of_the_cations": 0.242, "barriers_ev": {"electrons": 2.55, "holes": 3.939}, "r2scan_gap_at_one_k_point_ev": 2.217, "largest_force_left_ev_angstrom": 0.711, "structure_from_learned_potential": {"lattice_angstrom": [[9.228, 5.328, 0.0], [-9.228, 5.328, 0.0], [0.0, 0.0, 45.897]], "sites_fractional": [["Si", 0.9987, 0.4988, 0.5967], ["Si", 0.168, 0.8338, 0.5966], ["Si", 0.0037, 0.003, 0.5952], ["Si", 0.1663, 0.3289, 0.5967], ["Si", 0.3329, 0.6713, 0.5959], ["Si", 0.3298, 0.1676, 0.5962], ["Si", 0.4999, 0.5095, 0.5988], ["Si", 0.6667, 0.8418, 0.5986], ["Si", 0.4952, 0.9996, 0.5961], ["Si", 0.6719, 0.3462, 0.6008], ["Si", 0.83, 0.6692, 0.5985], ["Si", 0.8335, 0.1639, 0.5978], ["C", 0.1644, 0.6662, 0.5825], ["C", 0.3316, 0.0023, 0.5822], ["C", 0.1673, 0.1682, 0.5807], ["C", 0.3293, 0.5009, 0.5836], ["C", 0.5002, 0.836, 0.5823], ["C", 0.4999, 0.3377, 0.5851], ["C", 0.6656, 0.6732, 0.5836], ["C", 0.8346, 0.0004, 0.5828], ["C", 0.6664, 0.1702, 0.5856], ["C", 0.8359, 0.5044, 0.5832], ["C", 0.0008, 0.8341, 0.5837], ["C", 0.9992, 0.3313, 0.5836], ["Si", 0.1658, 0.6663, 0.5421], ["Si", 0.3329, 0.0004, 0.5419], ["Si", 0.1669, 0.1671, 0.5412], ["Si", 0.3326, 0.5, 0.5427], ["Si", 0.5005, 0.8336, 0.5421], ["Si", 0.5006, 0.3346, 0.5435], ["Si", 0.6664, 0.6681, 0.543], ["Si", 0.833, 0.9995, 0.5423], ["Si", 0.6667, 0.1679, 0.5435], ["Si", 0.8335, 0.5007, 0.5428], ["Si", 0.9999, 0.8328, 0.5426], ["Si", 0.9997, 0.3326, 0.5426], ["C", 0.1667, 0.5, 0.5286], ["C", 0.3333, 0.8333, 0.5286], ["C", 0.1667, 1.0, 0.5286], ["C", 0.3333, 0.3333, 0.5286], ["C", 0.5, 0.6667, 0.5286], ["C", 0.5, 0.1667, 0.5286], ["C", 0.6667, 0.5, 0.5286], ["C", 0.8333, 0.8333, 0.5286], ["C", 0.6667, 1.0, 0.5286], ["C", 0.8333, 0.3333, 0.5286], ["C", 0.0, 0.6667, 0.5286], ["C", 0.0, 0.1667, 0.5286], ["Si", 0.1667, 0.5, 0.4874], ["Si", 0.3333, 0.8333, 0.4874], ["Si", 0.1667, 1.0, 0.4874], ["Si", 0.3333, 0.3333, 0.4874], ["Si", 0.5, 0.6667, 0.4874], ["Si", 0.5, 0.1667, 0.4874], ["Si", 0.6667, 0.5, 0.4874], ["Si", 0.8333, 0.8333, 0.4874], ["Si", 0.6667, 1.0, 0.4874], ["Si", 0.8333, 0.3333, 0.4874], ["Si", 0.0, 0.6667, 0.4874], ["Si", 0.0, 0.1667, 0.4874], ["C", 0.1667, 0.6667, 0.4736], ["C", 0.3333, 0.0, 0.4736], ["C", 0.1667, 0.1667, 0.4736], ["C", 0.3333, 0.5, 0.4736], ["C", 0.5, 0.8333, 0.4736], ["C", 0.5, 0.3333, 0.4736], ["C", 0.6667, 0.6667, 0.4736], ["C", 0.8333, 0.0, 0.4736], ["C", 0.6667, 0.1667, 0.4736], ["C", 0.8333, 0.5, 0.4736], ["C", 0.0, 0.8333, 0.4736], ["C", 0.0, 0.3333, 0.4736], ["Si", 0.1667, 0.6667, 0.4325], ["Si", 0.3333, 0.0, 0.4325], ["Si", 0.1667, 0.1667, 0.4325], ["Si", 0.3333, 0.5, 0.4325], ["Si", 0.5, 0.8333, 0.4325], ["Si", 0.5, 0.3333, 0.4325], ["Si", 0.6667, 0.6667, 0.4325], ["Si", 0.8333, 0.0, 0.4325], ["Si", 0.6667, 0.1667, 0.4325], ["Si", 0.8333, 0.5, 0.4325], ["Si", 0.0, 0.8333, 0.4325], ["Si", 0.0, 0.3333, 0.4325], ["C", 1.0, 0.5, 0.4189], ["C", 0.1667, 0.8333, 0.4189], ["C", 0.0, 0.0, 0.4189], ["C", 0.1667, 0.3333, 0.4189], ["C", 0.3333, 0.6667, 0.4189], ["C", 0.3333, 0.1667, 0.4189], ["C", 0.5, 0.5, 0.4189], ["C", 0.6667, 0.8333, 0.4189], ["C", 0.5, 1.0, 0.4189], ["C", 0.6667, 0.3333, 0.4189], ["C", 0.8333, 0.6667, 0.4189], ["C", 0.8333, 0.1667, 0.4189], ["Si", 1.0, 0.5, 0.3776], ["Si", 0.1667, 0.8333, 0.3776], ["Si", 0.0, 0.0, 0.3776], ["Si", 0.1667, 0.3333, 0.3776], ["Si", 0.3333, 0.6667, 0.3776], ["Si", 0.3333, 0.1667, 0.3776], ["Si", 0.5, 0.5, 0.3776], ["Si", 0.6667, 0.8333, 0.3776], ["Si", 0.5, 1.0, 0.3776], ["Si", 0.6667, 0.3333, 0.3776], ["Si", 0.8333, 0.6667, 0.3776], ["Si", 0.8333, 0.1667, 0.3776], ["C", 0.1667, 0.6667, 0.3639], ["C", 0.3333, 0.0, 0.3639], ["C", 0.1667, 0.1667, 0.3639], ["C", 0.3333, 0.5, 0.3639], ["C", 0.5, 0.8333, 0.3639], ["C", 0.5, 0.3333, 0.3639], ["C", 0.6667, 0.6667, 0.3639], ["C", 0.8333, 0.0, 0.3639], ["C", 0.6667, 0.1667, 0.3639], ["C", 0.8333, 0.5, 0.3639], ["C", 0.0, 0.8333, 0.3639], ["C", 0.0, 0.3333, 0.3639], ["H", 0.1667, 0.6667, 0.3406], ["H", 0.3333, 0.0, 0.3406], ["H", 0.1667, 0.1667, 0.3406], ["H", 0.3333, 0.5, 0.3406], ["H", 0.5, 0.8333, 0.3406], ["H", 0.5, 0.3333, 0.3406], ["H", 0.6667, 0.6667, 0.3406], ["H", 0.8333, 0.0, 0.3406], ["H", 0.6667, 0.1667, 0.3406], ["H", 0.8333, 0.5, 0.3406], ["H", 0.0, 0.8333, 0.3406], ["H", 0.0, 0.3333, 0.3406], ["Si", 0.0035, 0.5041, 0.9983], ["Si", 0.1601, 0.833, 0.9995], ["Si", 0.0018, 0.0004, 0.9992], ["Si", 0.1653, 0.3316, 0.9993], ["Si", 0.3339, 0.6689, 0.0027], ["Si", 0.3293, 0.1677, 0.999], ["Si", 0.4983, 0.5014, 0.9973], ["Si", 0.6656, 0.8359, 0.0008], ["Si", 0.4988, 0.0012, 0.002], ["Si", 0.6672, 0.3358, 0.0001], ["Si", 0.8345, 0.6698, 0.001], ["Si", 0.8365, 0.1699, 0.9979], ["C", 0.1676, 0.6701, 0.0138], ["C", 0.3308, 0.0002, 0.0127], ["C", 0.1649, 0.1667, 0.0145], ["C", 0.3336, 0.5014, 0.0132], ["C", 0.5008, 0.8357, 0.0154], ["C", 0.4995, 0.3357, 0.0127], ["C", 0.6643, 0.6677, 0.0127], ["C", 0.8329, 0.0013, 0.0126], ["C", 0.6669, 0.1678, 0.013], ["C", 0.8346, 0.5014, 0.0133], ["C", 0.9992, 0.8344, 0.0151], ["C", 0.0002, 0.3363, 0.0128], ["Si", 0.1663, 0.667, 0.0549], ["Si", 0.3323, 0.0001, 0.0545], ["Si", 0.1661, 0.1665, 0.0547], ["Si", 0.3334, 0.4996, 0.0545], ["Si", 0.5004, 0.8337, 0.0559], ["Si", 0.4997, 0.3341, 0.0542], ["Si", 0.666, 0.6667, 0.0545], ["Si", 0.8337, 0.0004, 0.0543], ["Si", 0.6671, 0.1672, 0.0546], ["Si", 0.8338, 0.5001, 0.0546], ["Si", 0.0003, 0.8339, 0.0552], ["Si", 0.0, 0.3338, 0.0541], ["C", 0.1667, 0.5, 0.0685], ["C", 0.3333, 0.8333, 0.0685], ["C", 0.1667, 1.0, 0.0685], ["C", 0.3333, 0.3333, 0.0685], ["C", 0.5, 0.6667, 0.0685], ["C", 0.5, 0.1667, 0.0685], ["C", 0.6667, 0.5, 0.0685], ["C", 0.8333, 0.8333, 0.0685], ["C", 0.6667, 1.0, 0.0685], ["C", 0.8333, 0.3333, 0.0685], ["C", 0.0, 0.6667, 0.0685], ["C", 0.0, 0.1667, 0.0685], ["Si", 0.1667, 0.5, 0.1097], ["Si", 0.3333, 0.8333, 0.1097], ["Si", 0.1667, 1.0, 0.1097], ["Si", 0.3333, 0.3333, 0.1097], ["Si", 0.5, 0.6667, 0.1097], ["Si", 0.5, 0.1667, 0.1097], ["Si", 0.6667, 0.5, 0.1097], ["Si", 0.8333, 0.8333, 0.1097], ["Si", 0.6667, 1.0, 0.1097], ["Si", 0.8333, 0.3333, 0.1097], ["Si", 0.0, 0.6667, 0.1097], ["Si", 0.0, 0.1667, 0.1097], ["C", 0.1667, 0.6667, 0.1235], ["C", 0.3333, 0.0, 0.1235], ["C", 0.1667, 0.1667, 0.1235], ["C", 0.3333, 0.5, 0.1235], ["C", 0.5, 0.8333, 0.1235], ["C", 0.5, 0.3333, 0.1235], ["C", 0.6667, 0.6667, 0.1235], ["C", 0.8333, 0.0, 0.1235], ["C", 0.6667, 0.1667, 0.1235], ["C", 0.8333, 0.5, 0.1235], ["C", 0.0, 0.8333, 0.1235], ["C", 0.0, 0.3333, 0.1235], ["Si", 0.1667, 0.6667, 0.1646], ["Si", 0.3333, 0.0, 0.1646], ["Si", 0.1667, 0.1667, 0.1646], ["Si", 0.3333, 0.5, 0.1646], ["Si", 0.5, 0.8333, 0.1646], ["Si", 0.5, 0.3333, 0.1646], ["Si", 0.6667, 0.6667, 0.1646], ["Si", 0.8333, 0.0, 0.1646], ["Si", 0.6667, 0.1667, 0.1646], ["Si", 0.8333, 0.5, 0.1646], ["Si", 0.0, 0.8333, 0.1646], ["Si", 0.0, 0.3333, 0.1646], ["C", 1.0, 0.5, 0.1782], ["C", 0.1667, 0.8333, 0.1782], ["C", 0.0, 0.0, 0.1782], ["C", 0.1667, 0.3333, 0.1782], ["C", 0.3333, 0.6667, 0.1782], ["C", 0.3333, 0.1667, 0.1782], ["C", 0.5, 0.5, 0.1782], ["C", 0.6667, 0.8333, 0.1782], ["C", 0.5, 1.0, 0.1782], ["C", 0.6667, 0.3333, 0.1782], ["C", 0.8333, 0.6667, 0.1782], ["C", 0.8333, 0.1667, 0.1782], ["Si", 1.0, 0.5, 0.2194], ["Si", 0.1667, 0.8333, 0.2194], ["Si", 0.0, 0.0, 0.2194], ["Si", 0.1667, 0.3333, 0.2194], ["Si", 0.3333, 0.6667, 0.2194], ["Si", 0.3333, 0.1667, 0.2194], ["Si", 0.5, 0.5, 0.2194], ["Si", 0.6667, 0.8333, 0.2194], ["Si", 0.5, 1.0, 0.2194], ["Si", 0.6667, 0.3333, 0.2194], ["Si", 0.8333, 0.6667, 0.2194], ["Si", 0.8333, 0.1667, 0.2194], ["C", 0.1667, 0.6667, 0.2332], ["C", 0.3333, 0.0, 0.2332], ["C", 0.1667, 0.1667, 0.2332], ["C", 0.3333, 0.5, 0.2332], ["C", 0.5, 0.8333, 0.2332], ["C", 0.5, 0.3333, 0.2332], ["C", 0.6667, 0.6667, 0.2332], ["C", 0.8333, 0.0, 0.2332], ["C", 0.6667, 0.1667, 0.2332], ["C", 0.8333, 0.5, 0.2332], ["C", 0.0, 0.8333, 0.2332], ["C", 0.0, 0.3333, 0.2332], ["H", 0.1667, 0.6667, 0.2565], ["H", 0.3333, 0.0, 0.2565], ["H", 0.1667, 0.1667, 0.2565], ["H", 0.3333, 0.5, 0.2565], ["H", 0.5, 0.8333, 0.2565], ["H", 0.5, 0.3333, 0.2565], ["H", 0.6667, 0.6667, 0.2565], ["H", 0.8333, 0.0, 0.2565], ["H", 0.6667, 0.1667, 0.2565], ["H", 0.8333, 0.5, 0.2565], ["H", 0.0, 0.8333, 0.2565], ["H", 0.0, 0.3333, 0.2565], ["O", 0.1908, 0.83, 0.6317], ["O", 0.6619, 0.0591, 0.6727], ["O", 0.3444, 0.7474, 0.8739], ["O", 0.2944, 0.9513, 0.7912], ["O", 0.8403, 0.172, 0.9633], ["O", 0.5065, 0.5717, 0.9033], ["Be", 0.713, 0.2121, 0.6895], ["O", 0.9291, 0.2189, 0.8613], ["O", 0.7235, 0.4975, 0.921], ["O", 0.006, 0.9853, 0.9645], ["Be", 0.3503, 0.6478, 0.8512], ["O", 0.3326, 0.1772, 0.8805], ["P", 0.5759, 0.6096, 0.8736], ["O", 0.9674, 0.2874, 0.7563], ["O", 0.2598, 0.2931, 0.7513], ["Be", 0.1469, 0.3566, 0.7526], ["Be", 0.7716, 0.545, 0.6552], ["O", 0.4613, 0.9768, 0.6308], ["Be", 0.3524, 0.0503, 0.8691], ["P", 0.3999, 0.0351, 0.7672], ["P", 0.6941, 0.4614, 0.8397], ["O", 0.576, 0.2396, 0.6876], ["O", 0.6184, 0.3188, 0.822], ["O", 0.8805, 0.3283, 0.6764], ["O", 0.7426, 0.5842, 0.8183], ["O", 0.9274, 0.5855, 0.6702], ["O", 0.1696, 0.2967, 0.632], ["O", 0.8999, 0.6681, 0.7694], ["O", 0.1363, 0.5475, 0.6772], ["Be", 0.3345, 0.9805, 0.8237], ["O", 0.917, 0.7878, 0.9195], ["O", 0.0239, 0.5278, 0.9634], ["O", 0.2956, 0.1512, 0.6313], ["O", 0.3458, 0.9566, 0.8977], ["O", 0.0295, 0.7076, 0.8627], ["O", 0.9699, 0.1366, 0.8112], ["P", 0.4924, 0.8374, 0.9538], ["Be", 0.451, 0.4735, 0.9307], ["Be", 0.9911, 0.8471, 0.9507], ["O", 0.8422, 0.1469, 0.6325], ["O", 0.1329, 0.8157, 0.9637], ["O", 0.7824, 0.3592, 0.7742], ["Be", 0.4348, 0.4922, 0.6623], ["O", 0.495, 0.9749, 0.9652], ["P", 0.6888, 0.346, 0.9307], ["O", 0.9942, 0.8234, 0.8177], ["O", 0.5495, 0.1301, 0.7784], ["O", 0.4768, 0.8355, 0.9205], ["Be", 0.8105, 0.6459, 0.9343], ["P", 0.3289, 0.8099, 0.9018], ["O", 0.7514, 0.2385, 0.7251], ["Be", 0.621, 0.3042, 0.7847], ["P", 0.3979, 0.292, 0.75], ["P", 0.1609, 0.1528, 0.6468], ["O", 0.4832, 0.6287, 0.851], ["O", 0.8519, 0.9811, 0.6732], ["Be", 0.4015, 0.2185, 0.911], ["O", 0.6306, 0.8362, 0.9633], ["Be", 0.8748, 0.6984, 0.8018], ["O", 0.1303, 0.7582, 0.7433], ["O", 0.9945, 0.9228, 0.8682], ["Be", 0.1193, 0.6748, 0.9488], ["P", 0.0487, 0.332, 0.883], ["O", 0.6738, 0.337, 0.9645], ["Be", 0.2708, 0.2749, 0.8873], ["P", 0.139, 0.5075, 0.8035], ["P", 0.9088, 0.2119, 0.8268], ["P", 0.5451, 0.3617, 0.6894], ["P", 0.0073, 0.6263, 0.7596], ["O", 0.9558, 0.5026, 0.7373], ["O", 0.2011, 0.7044, 0.9196], ["O", 0.0294, 0.0229, 0.6302], ["O", 0.2413, 0.6103, 0.8258], ["O", 0.3766, 0.5692, 0.6831], ["O", 0.4189, 0.3461, 0.6715], ["O", 0.807, 0.4528, 0.8579], ["O", 0.4921, 0.3658, 0.7229], ["O", 0.0108, 0.4791, 0.6317], ["O", 0.9984, 0.3883, 0.8186], ["Be", 0.2488, 0.2503, 0.9504], ["O", 0.1936, 0.3482, 0.873], ["O", 0.8174, 0.6718, 0.6324], ["O", 0.5814, 0.4687, 0.8611], ["O", 0.4663, 0.0601, 0.843], ["O", 0.396, 0.9208, 0.7447], ["O", 0.6955, 0.3852, 0.6342], ["O", 0.3311, 0.3159, 0.9206], ["O", 0.2457, 0.9112, 0.6995], ["O", 0.8055, 0.3161, 0.9207], ["O", 0.319, 0.1693, 0.9642], ["O", 0.3076, 0.7117, 0.7148], ["P", 0.7581, 0.0157, 0.6563], ["O", 0.5029, 0.3494, 0.7752], ["Be", 0.6132, 0.1692, 0.8318], ["O", 0.0511, 0.4746, 0.8791], ["P", 0.2498, 0.5552, 0.6995], ["O", 0.5457, 0.2351, 0.9178], ["O", 0.0786, 0.6028, 0.7875], ["O", 0.8462, 0.6869, 0.9661], ["O", 0.3464, 0.1201, 0.7478], ["O", 0.4989, 0.5085, 0.9621], ["P", 0.2677, 0.8302, 0.7222], ["Be", 0.9652, 0.5464, 0.8685], ["Be", 0.8789, 0.822, 0.8902], ["O", 0.208, 0.4604, 0.7814], ["O", 0.7285, 0.7348, 0.8747], ["O", 0.0087, 0.2632, 0.9127], ["O", 0.1822, 0.4459, 0.7226], ["O", 0.6709, 0.5125, 0.6838], ["O", 0.7506, 0.1663, 0.8238], ["Be", 0.8956, 0.2564, 0.9354], ["O", 0.3571, 0.6994, 0.9657], ["O", 0.3347, 0.7001, 0.6307], ["P", 0.8529, 0.325, 0.7487], ["O", 0.1519, 0.1468, 0.678], ["P", 0.0512, 0.8477, 0.8489], ["P", 0.3336, 0.8362, 0.6477], ["P", 0.9731, 0.4772, 0.6651], ["O", 0.6631, 0.8833, 0.6329], ["O", 0.176, 0.3247, 0.9647], ["O", 0.4911, 0.5405, 0.632], ["O", 0.2163, 0.9491, 0.846]]}, "structure_after_r2scan": {"lattice_angstrom": [[9.228, 5.328, 0.0], [-9.228, 5.328, 0.0], [0.0, 0.0, 45.897]], "sites_fractional": [["Si", 0.9973, 0.4944, 0.5968], ["Si", 0.163, 0.8323, 0.5958], ["Si", 0.0009, 0.0011, 0.5946], ["Si", 0.165, 0.3269, 0.5964], ["Si", 0.3318, 0.6683, 0.5968], ["Si", 0.3288, 0.1665, 0.5956], ["Si", 0.5012, 0.5046, 0.5978], ["Si", 0.6665, 0.8375, 0.5981], ["Si", 0.4957, 0.0002, 0.5968], ["Si", 0.6725, 0.3434, 0.6013], ["Si", 0.8302, 0.6658, 0.5987], ["Si", 0.8319, 0.1603, 0.598], ["C", 0.1642, 0.665, 0.584], ["C", 0.3309, 0.9995, 0.5832], ["C", 0.1658, 0.1664, 0.5808], ["C", 0.3294, 0.5002, 0.5847], ["C", 0.4978, 0.8339, 0.584], ["C", 0.5002, 0.3343, 0.5851], ["C", 0.6663, 0.6707, 0.584], ["C", 0.8322, 0.9978, 0.5828], ["C", 0.6653, 0.1677, 0.5866], ["C", 0.8358, 0.5017, 0.5837], ["C", 0.9984, 0.8324, 0.5839], ["C", 0.9977, 0.3285, 0.5841], ["Si", 0.1659, 0.6661, 0.5422], ["Si", 0.333, 0.0002, 0.5419], ["Si", 0.1666, 0.167, 0.541], ["Si", 0.3324, 0.5003, 0.5425], ["Si", 0.4998, 0.8331, 0.5423], ["Si", 0.5007, 0.3338, 0.5432], ["Si", 0.667, 0.6677, 0.5428], ["Si", 0.8329, 0.9992, 0.542], ["Si", 0.6661, 0.167, 0.5434], ["Si", 0.8335, 0.5001, 0.5428], ["Si", 0.9996, 0.8325, 0.5422], ["Si", 0.999, 0.3317, 0.5424], ["C", 0.1667, 0.5, 0.5286], ["C", 0.3333, 0.8333, 0.5286], ["C", 0.1667, 1.0, 0.5286], ["C", 0.3333, 0.3333, 0.5286], ["C", 0.5, 0.6667, 0.5286], ["C", 0.5, 0.1667, 0.5286], ["C", 0.6667, 0.5, 0.5286], ["C", 0.8333, 0.8333, 0.5286], ["C", 0.6667, 1.0, 0.5286], ["C", 0.8333, 0.3333, 0.5286], ["C", 0.0, 0.6667, 0.5286], ["C", 0.0, 0.1667, 0.5286], ["Si", 0.1667, 0.5, 0.4874], ["Si", 0.3333, 0.8333, 0.4874], ["Si", 0.1667, 1.0, 0.4874], ["Si", 0.3333, 0.3333, 0.4874], ["Si", 0.5, 0.6667, 0.4874], ["Si", 0.5, 0.1667, 0.4874], ["Si", 0.6667, 0.5, 0.4874], ["Si", 0.8333, 0.8333, 0.4874], ["Si", 0.6667, 1.0, 0.4874], ["Si", 0.8333, 0.3333, 0.4874], ["Si", 0.0, 0.6667, 0.4874], ["Si", 0.0, 0.1667, 0.4874], ["C", 0.1667, 0.6667, 0.4736], ["C", 0.3333, 0.0, 0.4736], ["C", 0.1667, 0.1667, 0.4736], ["C", 0.3333, 0.5, 0.4736], ["C", 0.5, 0.8333, 0.4736], ["C", 0.5, 0.3333, 0.4736], ["C", 0.6667, 0.6667, 0.4736], ["C", 0.8333, 0.0, 0.4736], ["C", 0.6667, 0.1667, 0.4736], ["C", 0.8333, 0.5, 0.4736], ["C", 0.0, 0.8333, 0.4736], ["C", 0.0, 0.3333, 0.4736], ["Si", 0.1667, 0.6667, 0.4325], ["Si", 0.3333, 0.0, 0.4325], ["Si", 0.1667, 0.1667, 0.4325], ["Si", 0.3333, 0.5, 0.4325], ["Si", 0.5, 0.8333, 0.4325], ["Si", 0.5, 0.3333, 0.4325], ["Si", 0.6667, 0.6667, 0.4325], ["Si", 0.8333, 0.0, 0.4325], ["Si", 0.6667, 0.1667, 0.4325], ["Si", 0.8333, 0.5, 0.4325], ["Si", 0.0, 0.8333, 0.4325], ["Si", 0.0, 0.3333, 0.4325], ["C", 1.0, 0.5, 0.4189], ["C", 0.1667, 0.8333, 0.4189], ["C", 0.0, 0.0, 0.4189], ["C", 0.1667, 0.3333, 0.4189], ["C", 0.3333, 0.6667, 0.4189], ["C", 0.3333, 0.1667, 0.4189], ["C", 0.5, 0.5, 0.4189], ["C", 0.6667, 0.8333, 0.4189], ["C", 0.5, 1.0, 0.4189], ["C", 0.6667, 0.3333, 0.4189], ["C", 0.8333, 0.6667, 0.4189], ["C", 0.8333, 0.1667, 0.4189], ["Si", 1.0, 0.5, 0.3776], ["Si", 0.1667, 0.8333, 0.3776], ["Si", 0.0, 0.0, 0.3776], ["Si", 0.1667, 0.3333, 0.3776], ["Si", 0.3333, 0.6667, 0.3776], ["Si", 0.3333, 0.1667, 0.3776], ["Si", 0.5, 0.5, 0.3776], ["Si", 0.6667, 0.8333, 0.3776], ["Si", 0.5, 1.0, 0.3776], ["Si", 0.6667, 0.3333, 0.3776], ["Si", 0.8333, 0.6667, 0.3776], ["Si", 0.8333, 0.1667, 0.3776], ["C", 0.1667, 0.6667, 0.3639], ["C", 0.3333, 0.0, 0.3639], ["C", 0.1667, 0.1667, 0.3639], ["C", 0.3333, 0.5, 0.3639], ["C", 0.5, 0.8333, 0.3639], ["C", 0.5, 0.3333, 0.3639], ["C", 0.6667, 0.6667, 0.3639], ["C", 0.8333, 0.0, 0.3639], ["C", 0.6667, 0.1667, 0.3639], ["C", 0.8333, 0.5, 0.3639], ["C", 0.0, 0.8333, 0.3639], ["C", 0.0, 0.3333, 0.3639], ["H", 0.1667, 0.6667, 0.3406], ["H", 0.3333, 0.0, 0.3406], ["H", 0.1667, 0.1667, 0.3406], ["H", 0.3333, 0.5, 0.3406], ["H", 0.5, 0.8333, 0.3406], ["H", 0.5, 0.3333, 0.3406], ["H", 0.6667, 0.6667, 0.3406], ["H", 0.8333, 0.0, 0.3406], ["H", 0.6667, 0.1667, 0.3406], ["H", 0.8333, 0.5, 0.3406], ["H", 0.0, 0.8333, 0.3406], ["H", 0.0, 0.3333, 0.3406], ["Si", 0.0063, 0.5015, 0.9985], ["Si", 0.1609, 0.83, 0.9997], ["Si", 0.0017, 0.9964, 0.9985], ["Si", 0.1689, 0.3296, 0.9985], ["Si", 0.3343, 0.667, 0.0028], ["Si", 0.3312, 0.1653, 0.9994], ["Si", 0.5004, 0.4996, 0.9967], ["Si", 0.6663, 0.8343, 0.0009], ["Si", 0.4997, 0.9997, 0.0023], ["Si", 0.6666, 0.3323, 0.001], ["Si", 0.8345, 0.6664, 0.0009], ["Si", 0.8386, 0.171, 0.9977], ["C", 0.1685, 0.6681, 0.014], ["C", 0.3315, 0.9977, 0.0127], ["C", 0.1652, 0.1637, 0.0139], ["C", 0.3352, 0.5, 0.0126], ["C", 0.5014, 0.8339, 0.0153], ["C", 0.5005, 0.3342, 0.0129], ["C", 0.6656, 0.6664, 0.0124], ["C", 0.8342, 0.001, 0.0118], ["C", 0.6681, 0.166, 0.0132], ["C", 0.8355, 0.4987, 0.0129], ["C", 0.9991, 0.8315, 0.0148], ["C", 0.0036, 0.3346, 0.0126], ["Si", 0.1664, 0.6666, 0.055], ["Si", 0.3322, 0.9995, 0.0546], ["Si", 0.1658, 0.1658, 0.0544], ["Si", 0.3336, 0.4993, 0.0543], ["Si", 0.5004, 0.8334, 0.0559], ["Si", 0.4997, 0.334, 0.0542], ["Si", 0.666, 0.6663, 0.0544], ["Si", 0.834, 0.0005, 0.054], ["Si", 0.6672, 0.1666, 0.0547], ["Si", 0.8341, 0.4997, 0.0545], ["Si", 0.0002, 0.8334, 0.055], ["Si", 0.0008, 0.3334, 0.054], ["C", 0.1667, 0.5, 0.0685], ["C", 0.3333, 0.8333, 0.0685], ["C", 0.1667, 1.0, 0.0685], ["C", 0.3333, 0.3333, 0.0685], ["C", 0.5, 0.6667, 0.0685], ["C", 0.5, 0.1667, 0.0685], ["C", 0.6667, 0.5, 0.0685], ["C", 0.8333, 0.8333, 0.0685], ["C", 0.6667, 1.0, 0.0685], ["C", 0.8333, 0.3333, 0.0685], ["C", 0.0, 0.6667, 0.0685], ["C", 0.0, 0.1667, 0.0685], ["Si", 0.1667, 0.5, 0.1097], ["Si", 0.3333, 0.8333, 0.1097], ["Si", 0.1667, 1.0, 0.1097], ["Si", 0.3333, 0.3333, 0.1097], ["Si", 0.5, 0.6667, 0.1097], ["Si", 0.5, 0.1667, 0.1097], ["Si", 0.6667, 0.5, 0.1097], ["Si", 0.8333, 0.8333, 0.1097], ["Si", 0.6667, 1.0, 0.1097], ["Si", 0.8333, 0.3333, 0.1097], ["Si", 0.0, 0.6667, 0.1097], ["Si", 0.0, 0.1667, 0.1097], ["C", 0.1667, 0.6667, 0.1235], ["C", 0.3333, 0.0, 0.1235], ["C", 0.1667, 0.1667, 0.1235], ["C", 0.3333, 0.5, 0.1235], ["C", 0.5, 0.8333, 0.1235], ["C", 0.5, 0.3333, 0.1235], ["C", 0.6667, 0.6667, 0.1235], ["C", 0.8333, 0.0, 0.1235], ["C", 0.6667, 0.1667, 0.1235], ["C", 0.8333, 0.5, 0.1235], ["C", 0.0, 0.8333, 0.1235], ["C", 0.0, 0.3333, 0.1235], ["Si", 0.1667, 0.6667, 0.1646], ["Si", 0.3333, 0.0, 0.1646], ["Si", 0.1667, 0.1667, 0.1646], ["Si", 0.3333, 0.5, 0.1646], ["Si", 0.5, 0.8333, 0.1646], ["Si", 0.5, 0.3333, 0.1646], ["Si", 0.6667, 0.6667, 0.1646], ["Si", 0.8333, 0.0, 0.1646], ["Si", 0.6667, 0.1667, 0.1646], ["Si", 0.8333, 0.5, 0.1646], ["Si", 0.0, 0.8333, 0.1646], ["Si", 0.0, 0.3333, 0.1646], ["C", 1.0, 0.5, 0.1782], ["C", 0.1667, 0.8333, 0.1782], ["C", 0.0, 0.0, 0.1782], ["C", 0.1667, 0.3333, 0.1782], ["C", 0.3333, 0.6667, 0.1782], ["C", 0.3333, 0.1667, 0.1782], ["C", 0.5, 0.5, 0.1782], ["C", 0.6667, 0.8333, 0.1782], ["C", 0.5, 1.0, 0.1782], ["C", 0.6667, 0.3333, 0.1782], ["C", 0.8333, 0.6667, 0.1782], ["C", 0.8333, 0.1667, 0.1782], ["Si", 1.0, 0.5, 0.2194], ["Si", 0.1667, 0.8333, 0.2194], ["Si", 0.0, 0.0, 0.2194], ["Si", 0.1667, 0.3333, 0.2194], ["Si", 0.3333, 0.6667, 0.2194], ["Si", 0.3333, 0.1667, 0.2194], ["Si", 0.5, 0.5, 0.2194], ["Si", 0.6667, 0.8333, 0.2194], ["Si", 0.5, 1.0, 0.2194], ["Si", 0.6667, 0.3333, 0.2194], ["Si", 0.8333, 0.6667, 0.2194], ["Si", 0.8333, 0.1667, 0.2194], ["C", 0.1667, 0.6667, 0.2332], ["C", 0.3333, 0.0, 0.2332], ["C", 0.1667, 0.1667, 0.2332], ["C", 0.3333, 0.5, 0.2332], ["C", 0.5, 0.8333, 0.2332], ["C", 0.5, 0.3333, 0.2332], ["C", 0.6667, 0.6667, 0.2332], ["C", 0.8333, 0.0, 0.2332], ["C", 0.6667, 0.1667, 0.2332], ["C", 0.8333, 0.5, 0.2332], ["C", 0.0, 0.8333, 0.2332], ["C", 0.0, 0.3333, 0.2332], ["H", 0.1667, 0.6667, 0.2565], ["H", 0.3333, 0.0, 0.2565], ["H", 0.1667, 0.1667, 0.2565], ["H", 0.3333, 0.5, 0.2565], ["H", 0.5, 0.8333, 0.2565], ["H", 0.5, 0.3333, 0.2565], ["H", 0.6667, 0.6667, 0.2565], ["H", 0.8333, 0.0, 0.2565], ["H", 0.6667, 0.1667, 0.2565], ["H", 0.8333, 0.5, 0.2565], ["H", 0.0, 0.8333, 0.2565], ["H", 0.0, 0.3333, 0.2565], ["O", 0.1821, 0.8291, 0.6338], ["O", 0.6606, 0.0449, 0.6732], ["O", 0.3559, 0.7213, 0.8745], ["O", 0.319, 0.9238, 0.7832], ["O", 0.8459, 0.1851, 0.9629], ["O", 0.5201, 0.5562, 0.897], ["Be", 0.7279, 0.1968, 0.6906], ["O", 0.9452, 0.2252, 0.8598], ["O", 0.6808, 0.4802, 0.9238], ["O", 0.0015, 0.9716, 0.9639], ["Be", 0.3758, 0.6507, 0.8481], ["O", 0.3539, 0.1712, 0.8773], ["P", 0.5949, 0.6006, 0.868], ["O", 0.989, 0.2761, 0.7596], ["O", 0.2612, 0.2561, 0.7538], ["Be", 0.1619, 0.3312, 0.7548], ["Be", 0.7798, 0.5395, 0.6551], ["O", 0.4525, 0.9738, 0.6344], ["Be", 0.3661, 0.0416, 0.8639], ["P", 0.4198, 0.0172, 0.7594], ["P", 0.7164, 0.4506, 0.8343], ["O", 0.6034, 0.2402, 0.6954], ["O", 0.6421, 0.3025, 0.8181], ["O", 0.8858, 0.3146, 0.6757], ["O", 0.7734, 0.5653, 0.8108], ["O", 0.9341, 0.5727, 0.672], ["O", 0.1689, 0.2946, 0.6323], ["O", 0.9449, 0.6704, 0.7627], ["O", 0.138, 0.5287, 0.6801], ["Be", 0.3549, 0.9636, 0.8175], ["O", 0.9188, 0.7667, 0.918], ["O", 0.0336, 0.5219, 0.9633], ["O", 0.288, 0.1423, 0.6309], ["O", 0.3535, 0.9415, 0.8915], ["O", 0.0605, 0.6981, 0.8537], ["O", 0.0167, 0.1512, 0.8122], ["P", 0.4928, 0.8357, 0.9538], ["Be", 0.504, 0.469, 0.9281], ["Be", 0.9914, 0.8341, 0.9507], ["O", 0.8385, 0.1369, 0.633], ["O", 0.1331, 0.8074, 0.9637], ["O", 0.7989, 0.3483, 0.7701], ["Be", 0.4346, 0.4479, 0.659], ["O", 0.4973, 0.974, 0.9651], ["P", 0.686, 0.3394, 0.9318], ["O", 0.0053, 0.8201, 0.8128], ["O", 0.57, 0.109, 0.7703], ["O", 0.4798, 0.8338, 0.9204], ["Be", 0.8037, 0.6344, 0.9343], ["P", 0.3359, 0.7977, 0.8999], ["O", 0.7851, 0.2046, 0.7244], ["Be", 0.6379, 0.2832, 0.7811], ["P", 0.4048, 0.2709, 0.7484], ["P", 0.1565, 0.1491, 0.6459], ["O", 0.5081, 0.6315, 0.8458], ["O", 0.8504, 0.9704, 0.6738], ["Be", 0.4169, 0.2013, 0.9085], ["O", 0.6297, 0.8323, 0.9632], ["Be", 0.9029, 0.6898, 0.7956], ["O", 0.1523, 0.7375, 0.7282], ["O", 0.0192, 0.9034, 0.8661], ["Be", 0.128, 0.6705, 0.9488], ["P", 0.0646, 0.333, 0.8828], ["O", 0.6659, 0.3241, 0.965], ["Be", 0.2967, 0.273, 0.8866], ["P", 0.1705, 0.5072, 0.8004], ["P", 0.9397, 0.2172, 0.8253], ["P", 0.5612, 0.3527, 0.6904], ["P", 0.039, 0.6146, 0.7521], ["O", 0.9763, 0.4789, 0.733], ["O", 0.2053, 0.7035, 0.9181], ["O", 0.0236, 0.0201, 0.6303], ["O", 0.2703, 0.6195, 0.8216], ["O", 0.3604, 0.5087, 0.679], ["O", 0.439, 0.3135, 0.6695], ["O", 0.8247, 0.4482, 0.8551], ["O", 0.4851, 0.3623, 0.7215], ["O", 0.0221, 0.4794, 0.6324], ["O", 0.0254, 0.3973, 0.8157], ["Be", 0.2789, 0.266, 0.9501], ["O", 0.2049, 0.336, 0.8745], ["O", 0.8285, 0.6668, 0.6331], ["O", 0.5977, 0.4611, 0.8529], ["O", 0.4857, 0.0432, 0.8368], ["O", 0.4161, 0.9118, 0.7325], ["O", 0.7011, 0.3772, 0.6352], ["O", 0.3619, 0.3094, 0.9191], ["O", 0.3083, 0.8428, 0.6809], ["O", 0.8281, 0.3557, 0.9223], ["O", 0.3272, 0.1678, 0.9645], ["O", 0.341, 0.6713, 0.7137], ["P", 0.7579, 0.0037, 0.656], ["O", 0.513, 0.319, 0.7729], ["Be", 0.6376, 0.1547, 0.8284], ["O", 0.0751, 0.4776, 0.8765], ["P", 0.2491, 0.5061, 0.698], ["O", 0.559, 0.2124, 0.9171], ["O", 0.1259, 0.604, 0.7783], ["O", 0.8454, 0.6772, 0.9656], ["O", 0.3627, 0.1025, 0.7415], ["O", 0.5023, 0.5028, 0.9613], ["P", 0.3017, 0.7897, 0.7131], ["Be", 0.9874, 0.5412, 0.8635], ["Be", 0.8973, 0.8019, 0.8873], ["O", 0.2391, 0.4471, 0.7812], ["O", 0.7515, 0.718, 0.8699], ["O", 0.011, 0.2709, 0.9124], ["O", 0.188, 0.4071, 0.7227], ["O", 0.6795, 0.5066, 0.6848], ["O", 0.7802, 0.1605, 0.8196], ["Be", 0.9131, 0.284, 0.937], ["O", 0.3552, 0.6999, 0.9656], ["O", 0.3291, 0.7042, 0.6354], ["P", 0.8754, 0.3053, 0.7475], ["O", 0.1545, 0.1482, 0.6775], ["P", 0.072, 0.8394, 0.8431], ["P", 0.3205, 0.8369, 0.6455], ["P", 0.9776, 0.4638, 0.665], ["O", 0.6611, 0.8731, 0.6334], ["O", 0.1868, 0.3228, 0.9638], ["O", 0.4992, 0.5267, 0.6318], ["O", 0.2358, 0.9481, 0.8385]]}, "definitions": "The barrier for holes is the channel's valence edge less the insulator's, and that for electrons is the insulator's conduction edge less the channel's. By our own rule, the glass's valence edge passes over one filled level for every 20 anions, which in oxides usually puts it 0.2 to 0.7 eV under the highest, and with nitrogen can put it further. Its conduction edge passes over up to as many empty levels that are spread over fewer than ten atoms.", "run_times": ["r²SCAN and HSE06 on the channel's crystal (8 atoms): 8 s on 16 vCPUs (Intel Xeon).", "melt, quench and vibrations of the glass with PET-MAD, 6 runs (121 atoms): 2,097 to 3,179 s each on 4 vCPUs (AMD EPYC).", "r²SCAN relaxation of the glass in the DFT code, 6 runs (121 atoms): 246 to 462 s each on 16 vCPUs (Intel Xeon).", "levels of the glass in the DFT code, once with HSE06 and twice with dielectric-dependent PBE0, 6 runs (121 atoms): 298 to 713 s each on 16 vCPUs (Intel Xeon).", "melt and quench of the insulator on the channel with PET-MAD, 10 runs (290 atoms): 1,028 to 1,959 s each on 16 vCPUs (AMD EPYC, Intel Xeon).", "r²SCAN relaxation of the stack in the DFT code, 10 runs (386 atoms): 204 to 654 s each on 16 vCPUs (Intel Xeon)."]}